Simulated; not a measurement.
{"series": "exchange with a surface group, as the crystal changes (reaction: H₂(g) + Br* → H* + HBr(g); face: (001)-2×1; cover of the other sites: Br)", "what_changes": "the crystal", "about": "These values are gathered from the members' own records, and the series may have further members that aren't given here. A pair of members is compared in the methods that have both. The methods disagree on it if two put it in opposite orders, each by more than any stated margin, and it's otherwise too close to tell if one is within that margin. Signs are counted likewise. A percentage is null where the mean size is within the margin. Agreement between methods doesn't show that they're right.", "quantities": [{"quantity": "the barrier from the lowest earlier minimum on the surface to the saddle, in eV", "methods_and_checks": ["Plane-wave PAW DFT on slabs in the DFT code, with no zero-point terms. A learned potential proposed the structures, r²SCAN+rVV10 converged them, and any other method is a single point on those. This sort of step hasn't been checked against measurements. Where 17 of our saddles' energies from the gas were set against experiments, mostly for small molecules on silicon and metals, r²SCAN+rVV10 was off by 0.38 eV on average (70% of their mean size), and too low in 16. On the same structures the error was 0.30 eV (55%) in rev-vdW-DF2, 0.28 eV (51%) in RPBE. RPBE has no dispersion term, so can put a state that dispersion binds, as it does a large adsorbed molecule, far too high. The methods' agreement is therefore also counted without it. A value “on a cluster” is a hybrid's on the slab, corrected to the named method on a cluster that is cut from it, and so isn't independent of that hybrid's."], "members": [{"member": "Ge, at a surface Ge atom", "r²SCAN+rVV10": 1.79, "CCSD(T) on a cluster": 1.99, "HSE06-D3(BJ)": 1.8, "rev-vdW-DF2": 1.75, "RPBE": 2.18, "ωB97M-V": 1.91}, {"member": "Si, at a surface Si atom", "r²SCAN+rVV10": 2.0, "CCSD(T) on a cluster": 2.18, "HSE06-D3(BJ)": 1.98, "rev-vdW-DF2": 1.95, "RPBE": 2.38, "ωB97M-V": 2.11}], "agreement": {"margin": 0.03, "all methods but CCSD(T) on a cluster and RPBE": {"on_each_member's_sign": {"agree": 2, "disagree": 0}, "on_each_pair's_order": {"agree": 1, "disagree": 0}}, "all methods": {"on_each_member's_sign": {"agree": 2, "disagree": 0}, "on_each_pair's_order": {"agree": 1, "disagree": 0}}, "HSE06-D3(BJ) against r²SCAN+rVV10": {"on_each_member's_sign": {"agree": 2, "disagree": 0}, "on_each_pair's_order": {"agree": 1, "disagree": 0}, "mean_difference": -0.005, "mean_absolute_difference_as_percent_of_the_mean_size": 0.8, "mean_absolute_difference_in_changes_between_members_as_percent_of_their_mean_size": 14.3}, "rev-vdW-DF2 against r²SCAN+rVV10": {"on_each_member's_sign": {"agree": 2, "disagree": 0}, "on_each_pair's_order": {"agree": 1, "disagree": 0}, "mean_difference": -0.045, "mean_absolute_difference_as_percent_of_the_mean_size": 2.4, "mean_absolute_difference_in_changes_between_members_as_percent_of_their_mean_size": 4.8}, "ωB97M-V against r²SCAN+rVV10": {"on_each_member's_sign": {"agree": 2, "disagree": 0}, "on_each_pair's_order": {"agree": 1, "disagree": 0}, "mean_difference": 0.115, "mean_absolute_difference_as_percent_of_the_mean_size": 6.1, "mean_absolute_difference_in_changes_between_members_as_percent_of_their_mean_size": 4.8}, "CCSD(T) on a cluster against r²SCAN+rVV10": {"on_each_member's_sign": {"agree": 2, "disagree": 0}, "on_each_pair's_order": {"agree": 1, "disagree": 0}, "mean_difference": 0.19, "mean_absolute_difference_as_percent_of_the_mean_size": 10.0, "mean_absolute_difference_in_changes_between_members_as_percent_of_their_mean_size": 9.5}, "RPBE against r²SCAN+rVV10": {"on_each_member's_sign": {"agree": 2, "disagree": 0}, "on_each_pair's_order": {"agree": 1, "disagree": 0}, "mean_difference": 0.385, "mean_absolute_difference_as_percent_of_the_mean_size": 20.3, "mean_absolute_difference_in_changes_between_members_as_percent_of_their_mean_size": 4.8}}}, {"quantity": "the largest rise on the whole way from the reactants to the products, any desorption included, in eV", "methods_and_checks": ["Plane-wave PAW DFT on slabs in the DFT code, with no zero-point terms. A learned potential proposed the structures, r²SCAN+rVV10 converged them, and any other method is a single point on those. This sort of step hasn't been checked against measurements. Where 17 of our saddles' energies from the gas were set against experiments, mostly for small molecules on silicon and metals, r²SCAN+rVV10 was off by 0.38 eV on average (70% of their mean size), and too low in 16. On the same structures the error was 0.30 eV (55%) in rev-vdW-DF2, 0.28 eV (51%) in RPBE. RPBE has no dispersion term, so can put a state that dispersion binds, as it does a large adsorbed molecule, far too high. The methods' agreement is therefore also counted without it. A value “on a cluster” is a hybrid's on the slab, corrected to the named method on a cluster that is cut from it, and so isn't independent of that hybrid's."], "members": [{"member": "Ge, at a surface Ge atom", "r²SCAN+rVV10": 1.79, "CCSD(T) on a cluster": 1.99, "HSE06-D3(BJ)": 1.8, "rev-vdW-DF2": 1.75, "RPBE": 2.18, "ωB97M-V": 1.91}, {"member": "Si, at a surface Si atom", "r²SCAN+rVV10": 2.0, "CCSD(T) on a cluster": 2.18, "HSE06-D3(BJ)": 1.98, "rev-vdW-DF2": 1.95, "RPBE": 2.38, "ωB97M-V": 2.11}], "agreement": {"margin": 0.03, "all methods but CCSD(T) on a cluster and RPBE": {"on_each_member's_sign": {"agree": 2, "disagree": 0}, "on_each_pair's_order": {"agree": 1, "disagree": 0}}, "all methods": {"on_each_member's_sign": {"agree": 2, "disagree": 0}, "on_each_pair's_order": {"agree": 1, "disagree": 0}}, "HSE06-D3(BJ) against r²SCAN+rVV10": {"on_each_member's_sign": {"agree": 2, "disagree": 0}, "on_each_pair's_order": {"agree": 1, "disagree": 0}, "mean_difference": -0.005, "mean_absolute_difference_as_percent_of_the_mean_size": 0.8, "mean_absolute_difference_in_changes_between_members_as_percent_of_their_mean_size": 14.3}, "rev-vdW-DF2 against r²SCAN+rVV10": {"on_each_member's_sign": {"agree": 2, "disagree": 0}, "on_each_pair's_order": {"agree": 1, "disagree": 0}, "mean_difference": -0.045, "mean_absolute_difference_as_percent_of_the_mean_size": 2.4, "mean_absolute_difference_in_changes_between_members_as_percent_of_their_mean_size": 4.8}, "ωB97M-V against r²SCAN+rVV10": {"on_each_member's_sign": {"agree": 2, "disagree": 0}, "on_each_pair's_order": {"agree": 1, "disagree": 0}, "mean_difference": 0.115, "mean_absolute_difference_as_percent_of_the_mean_size": 6.1, "mean_absolute_difference_in_changes_between_members_as_percent_of_their_mean_size": 4.8}, "CCSD(T) on a cluster against r²SCAN+rVV10": {"on_each_member's_sign": {"agree": 2, "disagree": 0}, "on_each_pair's_order": {"agree": 1, "disagree": 0}, "mean_difference": 0.19, "mean_absolute_difference_as_percent_of_the_mean_size": 10.0, "mean_absolute_difference_in_changes_between_members_as_percent_of_their_mean_size": 9.5}, "RPBE against r²SCAN+rVV10": {"on_each_member's_sign": {"agree": 2, "disagree": 0}, "on_each_pair's_order": {"agree": 1, "disagree": 0}, "mean_difference": 0.385, "mean_absolute_difference_as_percent_of_the_mean_size": 20.3, "mean_absolute_difference_in_changes_between_members_as_percent_of_their_mean_size": 4.8}}}, {"quantity": "the saddle's energy from the gas, in eV", "methods_and_checks": ["Plane-wave PAW DFT on slabs in the DFT code, with no zero-point terms. A learned potential proposed the structures, r²SCAN+rVV10 converged them, and any other method is a single point on those. This sort of step hasn't been checked against measurements. Where 17 of our saddles' energies from the gas were set against experiments, mostly for small molecules on silicon and metals, r²SCAN+rVV10 was off by 0.38 eV on average (70% of their mean size), and too low in 16. On the same structures the error was 0.30 eV (55%) in rev-vdW-DF2, 0.28 eV (51%) in RPBE. RPBE has no dispersion term, so can put a state that dispersion binds, as it does a large adsorbed molecule, far too high. The methods' agreement is therefore also counted without it. A value “on a cluster” is a hybrid's on the slab, corrected to the named method on a cluster that is cut from it, and so isn't independent of that hybrid's."], "members": [{"member": "Ge, at a surface Ge atom", "r²SCAN+rVV10": 1.76, "CCSD(T) on a cluster": 1.94, "HSE06-D3(BJ)": 1.75, "rev-vdW-DF2": 1.72, "RPBE": 2.21, "ωB97M-V": 1.86}, {"member": "Si, at a surface Si atom", "r²SCAN+rVV10": 1.97, "CCSD(T) on a cluster": 2.14, "HSE06-D3(BJ)": 1.93, "rev-vdW-DF2": 1.92, "RPBE": 2.39, "ωB97M-V": 2.07}], "agreement": {"margin": 0.03, "all methods but CCSD(T) on a cluster and RPBE": {"on_each_member's_sign": {"agree": 2, "disagree": 0}, "on_each_pair's_order": {"agree": 1, "disagree": 0}}, "all methods": {"on_each_member's_sign": {"agree": 2, "disagree": 0}, "on_each_pair's_order": {"agree": 1, "disagree": 0}}, "HSE06-D3(BJ) against r²SCAN+rVV10": {"on_each_member's_sign": {"agree": 2, "disagree": 0}, "on_each_pair's_order": {"agree": 1, "disagree": 0}, "mean_difference": -0.025, "mean_absolute_difference_as_percent_of_the_mean_size": 1.3, "mean_absolute_difference_in_changes_between_members_as_percent_of_their_mean_size": 14.3}, "rev-vdW-DF2 against r²SCAN+rVV10": {"on_each_member's_sign": {"agree": 2, "disagree": 0}, "on_each_pair's_order": {"agree": 1, "disagree": 0}, "mean_difference": -0.045, "mean_absolute_difference_as_percent_of_the_mean_size": 2.4, "mean_absolute_difference_in_changes_between_members_as_percent_of_their_mean_size": 4.8}, "ωB97M-V against r²SCAN+rVV10": {"on_each_member's_sign": {"agree": 2, "disagree": 0}, "on_each_pair's_order": {"agree": 1, "disagree": 0}, "mean_difference": 0.1, "mean_absolute_difference_as_percent_of_the_mean_size": 5.4, "mean_absolute_difference_in_changes_between_members_as_percent_of_their_mean_size": 0.0}, "CCSD(T) on a cluster against r²SCAN+rVV10": {"on_each_member's_sign": {"agree": 2, "disagree": 0}, "on_each_pair's_order": {"agree": 1, "disagree": 0}, "mean_difference": 0.175, "mean_absolute_difference_as_percent_of_the_mean_size": 9.4, "mean_absolute_difference_in_changes_between_members_as_percent_of_their_mean_size": 4.8}, "RPBE against r²SCAN+rVV10": {"on_each_member's_sign": {"agree": 2, "disagree": 0}, "on_each_pair's_order": {"agree": 1, "disagree": 0}, "mean_difference": 0.435, "mean_absolute_difference_as_percent_of_the_mean_size": 23.3, "mean_absolute_difference_in_changes_between_members_as_percent_of_their_mean_size": 14.3}}}, {"quantity": "the adsorption energy, in eV", "methods_and_checks": ["Plane-wave PAW DFT on slabs in the DFT code, with no zero-point terms. A learned potential proposed the structures, r²SCAN+rVV10 converged them, and any other method is a single point on those. This sort of step hasn't been checked against measurements. Where 17 of our saddles' energies from the gas were set against experiments, mostly for small molecules on silicon and metals, r²SCAN+rVV10 was off by 0.38 eV on average (70% of their mean size), and too low in 16. On the same structures the error was 0.30 eV (55%) in rev-vdW-DF2, 0.28 eV (51%) in RPBE. RPBE has no dispersion term, so can put a state that dispersion binds, as it does a large adsorbed molecule, far too high. The methods' agreement is therefore also counted without it. A value “on a cluster” is a hybrid's on the slab, corrected to the named method on a cluster that is cut from it, and so isn't independent of that hybrid's."], "members": [{"member": "Ge, at a surface Ge atom", "r²SCAN+rVV10": -0.03, "CCSD(T) on a cluster": -0.04, "HSE06-D3(BJ)": -0.05, "rev-vdW-DF2": -0.03, "RPBE": 0.02, "ωB97M-V": -0.04}, {"member": "Si, at a surface Si atom", "r²SCAN+rVV10": -0.03, "CCSD(T) on a cluster": -0.04, "HSE06-D3(BJ)": -0.05, "rev-vdW-DF2": -0.04, "RPBE": 0.01, "ωB97M-V": -0.04}], "agreement": {"margin": 0.03, "all methods but CCSD(T) on a cluster and RPBE": {"on_each_member's_sign": {"agree": 0, "disagree": 0, "too_close_to_tell": 2}, "on_each_pair's_order": {"agree": 0, "disagree": 0, "too_close_to_tell": 1}}, "all methods": {"on_each_member's_sign": {"agree": 0, "disagree": 0, "too_close_to_tell": 2}, "on_each_pair's_order": {"agree": 0, "disagree": 0, "too_close_to_tell": 1}}, "HSE06-D3(BJ) against r²SCAN+rVV10": {"on_each_member's_sign": {"agree": 0, "disagree": 0, "too_close_to_tell": 2}, "on_each_pair's_order": {"agree": 0, "disagree": 0, "too_close_to_tell": 1}, "mean_difference": -0.02, "mean_absolute_difference_as_percent_of_the_mean_size": null, "mean_absolute_difference_in_changes_between_members_as_percent_of_their_mean_size": null}, "rev-vdW-DF2 against r²SCAN+rVV10": {"on_each_member's_sign": {"agree": 0, "disagree": 0, "too_close_to_tell": 2}, "on_each_pair's_order": {"agree": 0, "disagree": 0, "too_close_to_tell": 1}, "mean_difference": -0.005, "mean_absolute_difference_as_percent_of_the_mean_size": null, "mean_absolute_difference_in_changes_between_members_as_percent_of_their_mean_size": null}, "ωB97M-V against r²SCAN+rVV10": {"on_each_member's_sign": {"agree": 0, "disagree": 0, "too_close_to_tell": 2}, "on_each_pair's_order": {"agree": 0, "disagree": 0, "too_close_to_tell": 1}, "mean_difference": -0.01, "mean_absolute_difference_as_percent_of_the_mean_size": null, "mean_absolute_difference_in_changes_between_members_as_percent_of_their_mean_size": null}, "CCSD(T) on a cluster against r²SCAN+rVV10": {"on_each_member's_sign": {"agree": 0, "disagree": 0, "too_close_to_tell": 2}, "on_each_pair's_order": {"agree": 0, "disagree": 0, "too_close_to_tell": 1}, "mean_difference": -0.01, "mean_absolute_difference_as_percent_of_the_mean_size": null, "mean_absolute_difference_in_changes_between_members_as_percent_of_their_mean_size": null}, "RPBE against r²SCAN+rVV10": {"on_each_member's_sign": {"agree": 0, "disagree": 0, "too_close_to_tell": 2}, "on_each_pair's_order": {"agree": 0, "disagree": 0, "too_close_to_tell": 1}, "mean_difference": 0.045, "mean_absolute_difference_as_percent_of_the_mean_size": null, "mean_absolute_difference_in_changes_between_members_as_percent_of_their_mean_size": null}}}, {"quantity": "the reaction energy, in eV", "methods_and_checks": ["Plane-wave PAW DFT on slabs in the DFT code, with no zero-point terms. A learned potential proposed the structures, r²SCAN+rVV10 converged them, and any other method is a single point on those. This sort of step hasn't been checked against measurements. Where 17 of our saddles' energies from the gas were set against experiments, mostly for small molecules on silicon and metals, r²SCAN+rVV10 was off by 0.38 eV on average (70% of their mean size), and too low in 16. On the same structures the error was 0.30 eV (55%) in rev-vdW-DF2, 0.28 eV (51%) in RPBE. RPBE has no dispersion term, so can put a state that dispersion binds, as it does a large adsorbed molecule, far too high. The methods' agreement is therefore also counted without it. A value “on a cluster” is a hybrid's on the slab, corrected to the named method on a cluster that is cut from it, and so isn't independent of that hybrid's."], "members": [{"member": "Ge, at a surface Ge atom", "r²SCAN+rVV10": 0.73, "CCSD(T) on a cluster": 0.64, "HSE06-D3(BJ)": 0.76, "rev-vdW-DF2": 0.75, "RPBE": 0.42, "ωB97M-V": 0.64}, {"member": "Si, at a surface Si atom", "r²SCAN+rVV10": 0.78, "CCSD(T) on a cluster": 0.75, "HSE06-D3(BJ)": 0.83, "rev-vdW-DF2": 0.76, "RPBE": 0.38, "ωB97M-V": 0.76}], "agreement": {"margin": 0.03, "all methods but CCSD(T) on a cluster and RPBE": {"on_each_member's_sign": {"agree": 2, "disagree": 0}, "on_each_pair's_order": {"agree": 0, "disagree": 0, "too_close_to_tell": 1}}, "all methods": {"on_each_member's_sign": {"agree": 2, "disagree": 0}, "on_each_pair's_order": {"agree": 0, "disagree": 1}}, "HSE06-D3(BJ) against r²SCAN+rVV10": {"on_each_member's_sign": {"agree": 2, "disagree": 0}, "on_each_pair's_order": {"agree": 1, "disagree": 0}, "mean_difference": 0.04, "mean_absolute_difference_as_percent_of_the_mean_size": 5.3, "mean_absolute_difference_in_changes_between_members_as_percent_of_their_mean_size": 40.0}, "rev-vdW-DF2 against r²SCAN+rVV10": {"on_each_member's_sign": {"agree": 2, "disagree": 0}, "on_each_pair's_order": {"agree": 0, "disagree": 0, "too_close_to_tell": 1}, "mean_difference": 0.0, "mean_absolute_difference_as_percent_of_the_mean_size": 2.6, "mean_absolute_difference_in_changes_between_members_as_percent_of_their_mean_size": 80.0}, "ωB97M-V against r²SCAN+rVV10": {"on_each_member's_sign": {"agree": 2, "disagree": 0}, "on_each_pair's_order": {"agree": 1, "disagree": 0}, "mean_difference": -0.055, "mean_absolute_difference_as_percent_of_the_mean_size": 7.3, "mean_absolute_difference_in_changes_between_members_as_percent_of_their_mean_size": 140.0}, "CCSD(T) on a cluster against r²SCAN+rVV10": {"on_each_member's_sign": {"agree": 2, "disagree": 0}, "on_each_pair's_order": {"agree": 1, "disagree": 0}, "mean_difference": -0.06, "mean_absolute_difference_as_percent_of_the_mean_size": 7.9, "mean_absolute_difference_in_changes_between_members_as_percent_of_their_mean_size": 120.0}, "RPBE against r²SCAN+rVV10": {"on_each_member's_sign": {"agree": 2, "disagree": 0}, "on_each_pair's_order": {"agree": 0, "disagree": 1}, "mean_difference": -0.355, "mean_absolute_difference_as_percent_of_the_mean_size": 47.0, "mean_absolute_difference_in_changes_between_members_as_percent_of_their_mean_size": 180.0}}}]}